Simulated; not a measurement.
{"formula": "LaRhPtSn2", "space_group": "P4/nmm", "property": "Bader charges", "method": {"name": "r²SCAN, with Bader's analysis of the density", "program": "our DFT code", "known_error": "In our tests on over 100 crystals, our DFT code's and VASP's mean charges of an element differed by 0.01 e in the median, and by about 0.3 e at most, in perchlorates, where our DFT code's match a calculation with all the electrons."}, "notes": ["Sites are numbered by element in the order of the structure's list, and are given only where an element's atoms differ by 0.05 e or more.", "A Bader charge is not an oxidation state: in a salt it's usually smaller, and in an alloy it also counts how the atoms share the space.", "Our own script averages the atoms' charges, and gives any maximum of the density on a bond between two like atoms of a non-metal or metalloid to those atoms.", "Electrons between the atoms, as in an electride, count as an atom's unless the density has a maximum there.", "The values leave out spin–orbit coupling."], "values": {"mean_charges_e": {"La": 1.64, "Rh": -0.83, "Pt": -1.55, "Sn": 0.37}, "charges_of_unlike_sites_e": {"Sn1": 0.48, "Sn2": 0.26}, "mean_basin_volumes_Å3": {"La": 22.6, "Rh": 21.8, "Pt": 26.4, "Sn": 20.1}}, "structure": {"origin_choice": 2, "cell": {"a": 4.514, "c": 10.904}, "sites": [["La", "2c", 0.25, 0.25, 0.2461], ["Rh", "2a", 0.75, 0.25, 0], ["Pt", "2c", 0.25, 0.25, 0.6343], ["Sn", "2b", 0.75, 0.25, 0.5], ["Sn", "2c", 0.25, 0.25, 0.876]], "relaxed_in": "r²SCAN", "starting_structure": "a calculated one from the Open Quantum Materials Database"}, "ground_state": {"method": "r²SCAN", "program": "our DFT code", "energy_above_hull_meV_per_atom": 0, "magnetic_order": "none"}, "notes_on_the_results": {"notes": ["The remaining notes are on the crystal's structure and ground state.", "The crystal's relaxation began in space group P2_1/m with 10 atoms in the primitive cell, and ended within 0.03 Å of the higher symmetry of space group P4/nmm."]}, "run_times": {"this_property": ["Our DFT code, r²SCAN single point with Bader charges (10 atoms, 384 k-points): 46 s on 4 vCPUs (AMD EPYC)."]}}